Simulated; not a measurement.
{"formula": "Sr2CaYS4", "space_group": "P2/m", "property": "optical response and colour of a metal", "method": {"name": "r²SCAN", "program": "dft", "known_error": "In our tests on 21 metals, its reflectance near 633 nm missed the measured one by 4 percentage points in the median, but by 19 to 28 in copper, TiN and AuAl₂, and in an earlier test by 38 in VN."}, "notes": ["The spectrum is that of independent particles, without local fields or spin–orbit coupling. The free electrons' damping isn't calculated, but taken as 0.1 eV. The transitions between bands are smeared by 0.1 eV, and their lifetimes, which would smooth peaks and dips, are left out.", "A reflectance is a flat surface's at normal incidence, and the colour is that of its mirror reflection in daylight. They and ε are means over polarisations. The film is free-standing and has that mean ε, and the sunlight is AM1.5G. The sphere is far smaller than the wavelength, and a value for a range is a mean over photon energy. The dip is the lowest clear local minimum from 390 to 750 nm, and its place is only rough.", "The lowest plasmon is taken as the first energy at which ε₁ rises through zero with an ε₂ under 2, or under 5 if that zero is sharp. The strongest peak of energy loss can lie far higher."], "values": {"unscreened_plasma_energy_of_free_electrons_eV": 3.43, "least_unscreened_plasma_energy_over_polarisations_eV": 3.23, "polarisation_of_plasmon_and_onset": "in the direction in which the crystal conducts best", "lowest_plasmon_eV": 1.63, "interband_onset_eV": null, "width_of_clear_window_above_plasmon_eV": 2.37, "reflectance_percent": {"450 nm": 10, "550 nm": 6, "633 nm": 3, "650 nm": 2}, "permittivity_at_633_nm": {"ε1": 1.8, "ε2": 0.49}, "dip_in_reflectance": {"wavelength_nm": 680, "reflectance_percent": 2}, "interband_ε2": {"0.5 eV": 0.13, "0.75 eV": 0.06, "1 eV": 1.7, "1.25 eV": 0.79, "1.5 eV": 0.46, "2 eV": 0.33, "3 eV": 0.16, "5 eV": 4.2}, "colour_CIELAB": {"L*": 29, "a*": -3, "b*": -16, "C*": 16}, "sunlight_absorbed_by_an_opaque_piece_percent": 66, "daylight_through_a_10_nm_film_percent": 95, "width_of_hyperbolic_range_eV": 0.0, "absorption_of_a_small_sphere_in_water_um2_per_um3": {"400 to 700 nm": 2.3, "700 to 1350 nm": 30}, "mean_interband_ε2_from_800_to_2500_nm": 0.63}, "structure": {"cell": {"a": 7.087, "b": 4.08, "c": 7.145, "beta": 109.2}, "sites": [["Sr", "1a", 0, 0, 0], ["Sr", "1e", 0.5, 0.5, 0], ["Ca", "1f", 0, 0.5, 0.5], ["Y", "1g", 0.5, 0, 0.5], ["S", "2m", 0.2491, 0, 0.7321], ["S", "2n", 0.2606, 0.5, 0.2697]], "relaxed_in": "r²SCAN", "starting_structure": "a calculated one from the Alexandria database"}, "ground_state": {"method": "r²SCAN", "program": "dft", "energy_above_hull_meV_per_atom": 28, "magnetic_order": "none"}, "notes_on_the_results": {"notes": ["The free electrons' plasma energy is 3.43 eV (3.6 along b, 3.4 at 49° from c and 3.2 at 30° from a). The plasmon is given for light polarised in the direction in which the crystal conducts best. With the transitions between bands, the lowest plasmon lies at 1.63 eV, where that polarisation's ε₁ rises through zero and ε₂, with the free electrons' part, is 0.40.", "Up to 8 eV, the mean ε₂ of the transitions between bands has local peaks of 1.6 at 1.0 eV, 4.5 at 4.8 eV and 7.5 at 6.9 eV. For light polarised in the direction in which the crystal conducts best, the ε₂ of the transitions between bands is already over 1 at 0.3 eV, the lowest energy that is looked at, so no onset is given. But it falls under 1 higher up. Counting only energies below 5 eV, it stays there longest from 0.36 eV, and that stretch ends at 4.00 eV. It stays under 1 from the plasmon up to 4.00 eV, which is a clear window of 2.37 eV.", "Between 0.5 and 5 eV, a small sphere of it in water absorbs with its most prominent peak at 1.26 eV, where its cross-section for each volume is 98 μm² per μm³ and ε is −3.5 + 0.75i for the polarisation that absorbs most. The sphere's plasmon needs ε₁ near −3.5 and a small ε₂.", "From 1.54 eV to 1.63 eV, ε₁ is negative for one polarisation and positive for another. But to count as hyperbolic it has to be larger in size than ε₂ in both, and no such range is 0.05 eV wide. Within that stretch it comes nearest at 1.60 eV, where ε is −0.22 + 0.41i along b and 0.39 + 0.96i nearly perpendicular to the bc plane."]}, "run_times": {"this_property": ["r²SCAN single point with independent-particle optics (8 atoms, 324 k-points, 109 bands, k·p interpolation between the k-points): 1.8 min on 4 vCPUs (AMD EPYC)."]}}